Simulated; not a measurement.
{"series": "Exchange of hydroxide, oxide or water for HF, to give M(VI) with 3 × fluoride, at a net charge of −2", "what_changes": "the element M", "about": "These values are gathered from the members' own records, and the series may have further members that aren't given here. A pair of members is compared in the methods that have both. The methods disagree on it if two put it in opposite orders, each by more than any stated margin, and it's otherwise too close to tell if one is within that margin. Signs are counted likewise. A percentage is null where the mean size is within the margin. Agreement between methods doesn't show that they're right.", "quantities": [{"quantity": "log₁₀ K of exchange, with 12 outer waters", "methods_and_checks": ["Single points in def2-TZVPD and SMD water, with any CCSD(T) in a local approximation (DLPNO) and near its basis limit, on B3LYP-D4's structures and vibrations of the lowest forms that a learned potential proposed, at 25 °C. Any CCSD(T) has ωB97M-V's outer waters. All methods share their arrangements, which scatter by about 6 kJ/mol a solute, so small differences between members may be chance. We found too few measured constants of this sort to check it. As a rough guide, this is the check of our binding constants. Against 553 binding constants that were measured, or follow from measured constants, ωB97M-V's values with 12 outer waters were 2.5 powers of ten off on average (50% of their mean size), with a mean error of +1.8.", "The local approximation can err more for a metal's oxo ions than for other species. On seven such reactions it was within 0.04 eV of canonical CCSD(T) for four, and off by 1.0, 2.2 and 2.3 powers of ten for the rest, the last being for HMnO₄'s pKa with no outer waters, which it puts at −2.0 against the canonical −4.3 (about 50% off)."], "members": [{"member": "Mo", "note": "[MoO₃F₂(H₂O)]²⁻ + HF ⇌ [MoO₂F₃(OH)]²⁻ + H₂O.", "ωB97M-V": 1.5, "PBE0-D3(BJ)": -0.1, "r²SCAN-D4": -0.5, "CCSD(T)": 0.3}, {"member": "W", "note": "[WO₂F₂(OH)₂]²⁻ + HF ⇌ [WO₂F₃(OH)]²⁻ + H₂O. Its record lists a doubt.", "ωB97M-V": 2.4, "PBE0-D3(BJ)": 3.3, "r²SCAN-D4": 1.8, "CCSD(T)": 1.8}], "agreement": {"margin": 0.5, "all methods": {"on_each_member's_sign": {"agree": 1, "disagree": 0, "too_close_to_tell": 1}, "on_each_pair's_order": {"agree": 1, "disagree": 0}}, "PBE0-D3(BJ) against ωB97M-V": {"on_each_member's_sign": {"agree": 1, "disagree": 0, "too_close_to_tell": 1}, "on_each_pair's_order": {"agree": 1, "disagree": 0}, "mean_difference": -0.35, "mean_absolute_difference_as_percent_of_the_mean_size": 64.1, "mean_absolute_difference_in_changes_between_members_as_percent_of_their_mean_size": 277.8}, "r²SCAN-D4 against ωB97M-V": {"on_each_member's_sign": {"agree": 1, "disagree": 0, "too_close_to_tell": 1}, "on_each_pair's_order": {"agree": 1, "disagree": 0}, "mean_difference": -1.3, "mean_absolute_difference_as_percent_of_the_mean_size": 66.7, "mean_absolute_difference_in_changes_between_members_as_percent_of_their_mean_size": 155.6}, "CCSD(T) against ωB97M-V": {"on_each_member's_sign": {"agree": 1, "disagree": 0, "too_close_to_tell": 1}, "on_each_pair's_order": {"agree": 1, "disagree": 0}, "mean_difference": -0.9, "mean_absolute_difference_as_percent_of_the_mean_size": 46.2, "mean_absolute_difference_in_changes_between_members_as_percent_of_their_mean_size": 66.7}}}, {"quantity": "log₁₀ K of exchange, with no outer waters", "methods_and_checks": ["Single points in def2-TZVPD and SMD water, with any CCSD(T) in a local approximation (DLPNO) and near its basis limit, on B3LYP-D4's structures and vibrations of the lowest forms that a learned potential proposed, at 25 °C. Each species' form was chosen by ωB97M-V, allowing for outer waters, and so needn't be its lowest without them, or in another method. We found too few measured constants of this sort to check it. As a rough guide, this is the check of our binding constants. Against 553 binding constants that were measured, or follow from measured constants, ωB97M-V's values with no outer waters were 9.3 powers of ten off on average (185% of their mean size), with a mean error of +9.3.", "The local approximation can err more for a metal's oxo ions than for other species. On seven such reactions it was within 0.04 eV of canonical CCSD(T) for four, and off by 1.0, 2.2 and 2.3 powers of ten for the rest, the last being for HMnO₄'s pKa with no outer waters, which it puts at −2.0 against the canonical −4.3 (about 50% off)."], "members": [{"member": "Mo", "note": "[MoO₃F₂(H₂O)]²⁻ + HF ⇌ [MoO₂F₃(OH)]²⁻ + H₂O.", "ωB97M-V": 7.7, "PBE0-D3(BJ)": 6.8, "r²SCAN-D4": 7.5, "LC-ωPBE-D3(BJ)": 8.3, "CCSD(T)": 6.5}, {"member": "W", "note": "[WO₂F₂(OH)₂]²⁻ + HF ⇌ [WO₂F₃(OH)]²⁻ + H₂O. Its record lists a doubt.", "ωB97M-V": 9.0, "PBE0-D3(BJ)": 8.8, "r²SCAN-D4": 9.3, "LC-ωPBE-D3(BJ)": 9.4, "CCSD(T)": 8.4}], "agreement": {"margin": 0.5, "all methods": {"on_each_member's_sign": {"agree": 2, "disagree": 0}, "on_each_pair's_order": {"agree": 1, "disagree": 0}}, "PBE0-D3(BJ) against ωB97M-V": {"on_each_member's_sign": {"agree": 2, "disagree": 0}, "on_each_pair's_order": {"agree": 1, "disagree": 0}, "mean_difference": -0.55, "mean_absolute_difference_as_percent_of_the_mean_size": 6.6, "mean_absolute_difference_in_changes_between_members_as_percent_of_their_mean_size": 53.8}, "r²SCAN-D4 against ωB97M-V": {"on_each_member's_sign": {"agree": 2, "disagree": 0}, "on_each_pair's_order": {"agree": 1, "disagree": 0}, "mean_difference": 0.05, "mean_absolute_difference_as_percent_of_the_mean_size": 3.0, "mean_absolute_difference_in_changes_between_members_as_percent_of_their_mean_size": 38.5}, "LC-ωPBE-D3(BJ) against ωB97M-V": {"on_each_member's_sign": {"agree": 2, "disagree": 0}, "on_each_pair's_order": {"agree": 1, "disagree": 0}, "mean_difference": 0.5, "mean_absolute_difference_as_percent_of_the_mean_size": 6.0, "mean_absolute_difference_in_changes_between_members_as_percent_of_their_mean_size": 15.4}, "CCSD(T) against ωB97M-V": {"on_each_member's_sign": {"agree": 2, "disagree": 0}, "on_each_pair's_order": {"agree": 1, "disagree": 0}, "mean_difference": -0.9, "mean_absolute_difference_as_percent_of_the_mean_size": 10.8, "mean_absolute_difference_in_changes_between_members_as_percent_of_their_mean_size": 46.2}}}, {"quantity": "the product's shortest bond from the centre to that ligand, in Å", "methods_and_checks": ["B3LYP-D4 in C-PCM water, with no outer waters. Each species' form was chosen by ωB97M-V, allowing for outer waters, and so needn't be its lowest without them, or in another method."], "members": [{"member": "Mo", "note": "In [MoO₂F₃(OH)]²⁻.", "B3LYP-D4": 1.977}, {"member": "W", "note": "In [WO₂F₃(OH)]²⁻.", "B3LYP-D4": 1.974}]}]}